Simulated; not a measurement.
{"formula": "NbRuTe", "space_group": "R-3m", "property": "orbital make-up of the electronic states", "method": {"name": "r²SCAN+rVV10, with Löwdin's projections of the states", "program": "our DFT code", "known_error": "In our tests on 61 crystals, our DFT code and VASP agreed within 0.05 eV on a centre and 1 point on a share nine times in ten, but another choice of orbitals often changes a share by 10 to 60% of itself, and typically moves a centre by 0.1 eV, or by 0.3 for an early metal's d and 0.7 for a metal's p."}, "notes": ["Our DFT code projects the states on free atoms' orbitals, made orthogonal by Löwdin's method, and our own script averages over energy, so counts and shares are approximate.", "A shell's centre is the mean energy of the middle 80% of its filled states, over all its element's atoms, and its marks are the means around their 10% and 90% points. Its count includes its share of the bonds, so a formally empty shell has one too.", "Energies are from the Fermi level, and states are counted down to −12 eV, or −17 for Nb 4d, Te 5s and Te 5p. A shell may have gaps between its marks, so its centre is a mean and needn't be a level. Weight in a distant band can pull a mark far out, and the centre too.", "Densities of states are of both spins, and are converged to about 5%, except beside narrow peaks and in dips. Those at the Fermi level are averaged over about 0.1 eV, so beside a steep edge they take in its tail.", "The rest of the states lies in shells that aren't named, such as most elements' outer s, or in no orbital, as between the atoms. Most metals' empty p shells aren't projected on, so their neighbours' counts and shares take in part of that weight.", "These states are calculated without spin–orbit coupling, which would split Te 5p."], "values": {"filled_shells": {"Ru 4d": {"electrons_per_atom": 7.3, "centre_eV": -2.76, "lower_mark_eV": -4.6, "upper_mark_eV": -1.3}, "Nb 4d": {"electrons_per_atom": 4.1, "centre_eV": -2.63, "lower_mark_eV": -4.9, "upper_mark_eV": -0.7}, "Te 5s": {"electrons_per_atom": 1.7, "centre_eV": -12.07, "lower_mark_eV": -12.4, "upper_mark_eV": -7.8}, "Te 5p": {"electrons_per_atom": 4.2, "centre_eV": -3.69, "lower_mark_eV": -5.4, "upper_mark_eV": -1.1}}, "states_at_the_fermi_level_per_eV_per_atom": 0.62, "mean_states_per_eV_per_atom_in_ranges_from_the_fermi_level": {"−1.5 to 0 eV": 0.65, "−0.3 to 0 eV": 0.69, "0 to 0.3 eV": 0.56, "0 to 1.5 eV": 0.29}, "shares_at_the_fermi_level_percent": {"Nb 4d": 38, "Te 5p": 26, "Ru 4d": 24, "Te 5s": 1, "the rest": 12}, "states_at_the_fermi_level_per_eV_per_atom_of_its_element": {"Ru 4d": 0.44, "Nb 4d": 0.7, "Te 5s": 0.015, "Te 5p": 0.49}}, "structure": {"cell": {"a": 4.429, "c": 24.269}, "sites": [["Ru", "6c", 0, 0, 0.1051], ["Nb", "6c", 0, 0, 0.2049], ["Te", "6c", 0, 0, 0.3963]], "relaxed_in": "r²SCAN+rVV10", "starting_structure": "a calculated one from the Alexandria database"}, "ground_state": {"method": "r²SCAN+rVV10", "program": "our DFT code", "energy_above_hull_meV_per_atom": 84, "magnetic_order": "none"}, "notes_on_the_results": {"notes": ["Within 1.5 eV of the Fermi level the density of states, per eV and atom and averaged over about 0.1 eV, is highest (1.37) at −1.25 eV. Within 1.5 eV of the Fermi level it is lowest (0.058) at +1.15 eV."]}, "run_times": {"this_property": ["Our DFT code, r²SCAN+rVV10 single point with density of states (6 atoms, 9×9×9 k-mesh, 17×17×17 k-mesh for the density of states): 22 s on 16 vCPUs (AMD EPYC)."]}}